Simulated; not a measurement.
{"formula": "K3Ti2TaO8", "space_group": "P-3m1", "property": "refractive index and optical absorption", "method": {"name": "r²SCAN by independent particles, moved to HSE06's gap, without excitons, local fields, phonons or spin–orbit coupling", "program": "dft", "known_error": "In our tests on 54 crystals with direct gaps over 1.2 eV, it missed the refractive index measured below the gap by 3% on average, while Abbe numbers were about a quarter too high, and absorption near the edge was often only half the measured."}, "notes": ["The onsets share the error of HSE06's gap. In our tests on 35 oxides of early transition metals to which it gave over 4 eV, HSE06's gap was always wider than the measured one, mostly an edge of absorption, by 1.0 eV on average.", "Coordinates of k are in the reciprocal axes of the conventional cell.", "The remaining notes are on the crystal's structure and ground state.", "In a wide-gap oxide of Ti, V, Nb, Ta, Mo or W, the gap in r²SCAN is typically 0 to 15% below the measured edge of absorption, by our tests."], "caution": "Some of these results are doubtful; see the notes after them.", "structure": {"cell": {"a": 5.798, "c": 7.448}, "sites": [["K", "1a", 0, 0, 0], ["K", "2d", "1/3", "2/3", 0.3138], ["Ti", "2d", "1/3", "2/3", 0.7489], ["Ta", "1b", 0, 0, 0.5], ["O", "2d", "1/3", "2/3", 0.9759], ["O", "6i", 0.1608, 0.8392, 0.6557]], "relaxed_in": "r²SCAN", "starting_structure": "a calculated one from the Alexandria database"}, "values": {"refractive_index_at_long_wavelengths": 1.87, "electronic_permittivity": 3.5, "refractive_index_at_589_nm": 1.91, "refractive_index_at_589_nm_by_polarisation": {"across c": 1.87, "along c": 1.99}, "birefringence_at_long_wavelengths": 0.115, "birefringence_at_589_nm": 0.122, "abbe_number": 29, "onset_of_direct_absorption_at_1_per_μm_eV": 4.75, "onset_above_band_gap_eV": 0.18, "onset_of_direct_absorption_at_10_per_μm_eV": 5.41, "direct_absorption_at_589_nm_per_μm": 0, "efficiency_of_an_ideal_solar_cell_0.5_μm_thick_by_direct_absorption_percent": 0.0}, "ground_state": {"method": "r²SCAN", "program": "dft", "energy_above_hull_meV_per_atom": 52, "magnetic_order": "none"}, "notes_on_the_results": {"notes": ["Every transition is moved up by 1.11 eV, which makes the least direct gap 4.75 eV, as in HSE06. The band gap in HSE06 is 4.57 eV, and without phonons nothing is absorbed between the two.", "The transition across r²SCAN's least direct gap, at a point near k = (0.06, 0, 0.11), is weak: its Kane energy 2|p|²/m is 0.31 eV, as a mean over polarisations (0.11 across c and 0.73 along c). That is summed over the 2 transitions within about 0.03 eV of the lowest. The first transition at that point whose mean Kane energy is 1 eV or more lies 0.81 eV higher.", "The polarisations' onsets lie close together: their spread, from where one reaches 1 per μm to where all do, is 0.02 eV.", "Up to 12 eV, the mean ε₂, smoothed by 0.1 eV, has peaks of 5.2 at 6.7 eV, 4.7 at 7.6 eV, 3.5 at 8.8 eV and 3.4 at 9.8 eV.", "Spin–orbit coupling, which is left out, narrows the least direct gap by 0.08 eV, and may move the onsets by as much."]}, "run_times": {"this_property": ["HSE06 single point with band energies (14 atoms, 36 k-points, bands at 4 k-points): 23 s on 16 vCPUs (Intel Xeon).", "r²SCAN single point with independent-particle optics (14 atoms, 100 k-points, 117 bands, k·p interpolation between the k-points): 60 s on 4 vCPUs (Intel Xeon).", "r²SCAN single point with independent-particle optics (14 atoms, 100 k-points, 1 k-point for the optics, 41 empty bands): 17 s on 4 vCPUs (Intel Xeon).", "Together these used 11 vCPU-minutes."]}}